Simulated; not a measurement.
{"formula": "Bi7Ta3O18", "space_group": "P1", "property": "pair of antisites", "of": {"defect": "Bi and Ta on each other's sites", "charge": 0}, "method": {"name": "r²SCAN supercell, relaxed in a fixed cell", "program": "dft", "known_error": "It wasn't checked against measurement; in our tests larger cells changed it by up to 0.52 eV, and may change it by more where the two atoms aren't neighbours or leave their sites."}, "notes": ["Only the neutral defect was calculated, though in a crystal with a gap a charged one may cost less.", "An element's sites are numbered in the order in which the structure lists them.", "The values leave out spin–orbit coupling.", "The remaining notes are on the crystal's structure and ground state.", "With spin–orbit coupling a gap in r²SCAN is usually too narrow, so it needn't be nearer the real one than the gap without."], "caution": "The crystal's structure or ground state is in some doubt; see the notes after the results.", "structure": {"cell": {"a": 6.655, "b": 7.613, "c": 16.687, "alpha": 103.15, "beta": 94.23, "gamma": 90.06}, "sites": [["Bi", "1a", 0, 0, 0], ["Bi", "1a", 0.0025, 0.4811, 0.9764], ["Bi", "1a", 0.132, 0.0336, 0.5845], ["Bi", "1a", 0.1297, 0.5413, 0.6197], ["Bi", "1a", 0.2998, 0.9045, 0.7992], ["Bi", "1a", 0.3573, 0.3889, 0.7959], ["Bi", "1a", 0.4681, 0.7556, 0.016], ["Bi", "1a", 0.4751, 0.2534, 0.0173], ["Bi", "1a", 0.6162, 0.8046, 0.616], ["Bi", "1a", 0.6292, 0.2927, 0.5884], ["Bi", "1a", 0.669, 0.0984, 0.2009], ["Bi", "1a", 0.7206, 0.5939, 0.1897], ["Bi", "1a", 0.9013, 0.7033, 0.4116], ["Bi", "1a", 0.9587, 0.2159, 0.4048], ["Ta", "1a", 0.1915, 0.8427, 0.188], ["Ta", "1a", 0.1952, 0.341, 0.1902], ["Ta", "1a", 0.418, 0.4611, 0.4167], ["Ta", "1a", 0.4237, 0.9566, 0.4119], ["Ta", "1a", 0.828, 0.6462, 0.7936], ["Ta", "1a", 0.8334, 0.1417, 0.7908], ["O", "1a", 0.1228, 0.579, 0.7598], ["O", "1a", 0.1276, 0.1781, 0.7781], ["O", "1a", 0.1179, 0.505, 0.434], ["O", "1a", 0.1239, 0.9272, 0.4443], ["O", "1a", 0.1348, 0.5978, 0.2007], ["O", "1a", 0.1625, 0.3143, 0.0606], ["O", "1a", 0.1655, 0.739, 0.0616], ["O", "1a", 0.2421, 0.0777, 0.1605], ["O", "1a", 0.2882, 0.8222, 0.6656], ["O", "1a", 0.303, 0.9275, 0.2993], ["O", "1a", 0.3086, 0.9812, 0.9652], ["O", "1a", 0.3179, 0.3677, 0.2978], ["O", "1a", 0.316, 0.4717, 0.9347], ["O", "1a", 0.333, 0.3243, 0.6473], ["O", "1a", 0.3575, 0.2192, 0.4375], ["O", "1a", 0.4568, 0.9779, 0.5372], ["O", "1a", 0.4601, 0.563, 0.5369], ["O", "1a", 0.4711, 0.6983, 0.3952], ["O", "1a", 0.4912, 0.3664, 0.156], ["O", "1a", 0.4913, 0.7872, 0.1577], ["O", "1a", 0.5472, 0.1005, 0.8026], ["O", "1a", 0.553, 0.7032, 0.8035], ["O", "1a", 0.6449, 0.0378, 0.0725], ["O", "1a", 0.6947, 0.0068, 0.4012], ["O", "1a", 0.6992, 0.4034, 0.4058], ["O", "1a", 0.7378, 0.5294, 0.0644], ["O", "1a", 0.7766, 0.5397, 0.6687], ["O", "1a", 0.7744, 0.1382, 0.6723], ["O", "1a", 0.798, 0.41, 0.8208], ["O", "1a", 0.8812, 0.7813, 0.5385], ["O", "1a", 0.8872, 0.8817, 0.764], ["O", "1a", 0.9038, 0.1604, 0.912], ["O", "1a", 0.9113, 0.8939, 0.197], ["O", "1a", 0.9153, 0.2987, 0.2016], ["O", "1a", 0.9311, 0.7474, 0.9066], ["O", "1a", 0.9693, 0.2572, 0.533]], "relaxed_in": "r²SCAN", "starting_structure": "a measured one from the Crystallography Open Database"}, "values": {"energy_to_exchange_two_nearby_atoms_eV": null}, "ground_state": {"method": "r²SCAN", "program": "dft", "energy_above_hull_meV_per_atom": 3, "magnetic_order": "none"}, "notes_on_the_results": {"notes": ["Its energy isn't settled. Of the 57 atoms over 5.0 Å away, it moves 1 by more than the 0.5 Å that is allowed. The largest such move is Bi's 0.70 Å, so the supercell may be too small for it, or the crystal unstable. In a supercell of 112 atoms that repeats every 10.1 Å, the calculation gave 1.17 eV for the exchange of Bi6–Ta6 (3.95 Å). A lone swap's energy in this crystal may be very different, so nothing here counts as a value. A learned potential (PET-OMat) gave DFT its first guess.", "The remaining notes are on the crystal's structure and ground state.", "The ground state's band edges weren't searched for again with spin–orbit coupling, so its gap with that may be too wide.", "Without spin–orbit coupling, a wide gap in r²SCAN of an oxide of Bi is typically within about 10% of the measured edge of absorption."]}, "run_times": {"this_property": ["The learned potential PET-OMat, relaxations of a supercell with an antisite pair (112 atoms, 112 defect positions): 17 min on 16 vCPUs (AMD EPYC).", "r²SCAN relaxation in a fixed cell, 49 runs (112 atoms, 4 k-points): from 36 s (9 steps) to 5.8 min (10 steps) on 16 vCPUs, summing to 1.7 h.", "r²SCAN single point, 102 runs: from 16 s (56 atoms, 8 k-points) to 3.3 min (112 atoms, 4 k-points, spin-polarised) on 16 vCPUs, summing to 2.3 h.", "Together these used 68 vCPU-hours.", "Its runs, timed or not, include those on the perfect crystal."]}}